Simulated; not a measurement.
{"formula": "Cs3SbTe4", "space_group": "I-43m", "property": "Bader charges", "method": {"name": "r²SCAN+rVV10, with Bader's analysis of the density", "program": "our DFT code", "known_error": "In our tests on over 100 crystals, our DFT code's and VASP's mean charges of an element differed by 0.01 e in the median, and by about 0.3 e at most, in perchlorates, where our DFT code's match a calculation with all the electrons."}, "notes": ["A Bader charge is not an oxidation state: in a salt it's usually smaller, and in an alloy it also counts how the atoms share the space.", "Our own script averages the atoms' charges, and gives any maximum of the density on a bond between two like atoms of a non-metal or metalloid to those atoms.", "The values leave out spin–orbit coupling.", "The remaining notes are on the crystal's structure and ground state.", "Without spin–orbit coupling, a narrow gap in r²SCAN+rVV10 of a compound of Sb, Te, Hg or Tl can be too wide as well as too narrow.", "With spin–orbit coupling a gap in r²SCAN+rVV10 is usually too narrow, so it needn't be nearer the real one than the gap without."], "structure": {"cell": {"a": 9.061}, "sites": [["Cs", "6b", 0, 0.5, 0.5], ["Sb", "2a", 0, 0, 0], ["Te", "8c", 0.1752, 0.1752, 0.1752]], "relaxed_in": "r²SCAN+rVV10", "starting_structure": "a calculated one from the Alexandria database"}, "values": {"mean_charges_e": {"Cs": 0.76, "Sb": 0.56, "Te": -0.71}, "mean_basin_volumes_Å3": {"Cs": 40.8, "Sb": 28.6, "Te": 55.2}}, "ground_state": {"method": "r²SCAN+rVV10", "program": "our DFT code", "energy_above_hull_meV_per_atom": 37, "magnetic_order": "none"}, "run_times": {"this_property": ["Our DFT code, r²SCAN+rVV10 single point with Bader charges (8 atoms, 5×5×5 k-mesh): 25 s on 4 vCPUs (Intel Xeon)."]}}